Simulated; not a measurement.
{"step": "CH3C(CH2)2NH2* → CH3C(CH)(CH2)NH2* + H*", "face": "Pt(111)", "about": "Part of a network of reactions for the thermal atomic layer deposition of Pt on itself. The slab was cut from the crystal at rev-vdW-DF2's lattice (a = 3.954 Å), and is 6.8 Å thick, with its lowest 50% of atoms held. In rev-vdW-DF2's tests of this slab with Cl, CO and an adatom, a finer k-mesh than the energies' moved an energy of adsorption by up to 0.02 eV (1.5%), a wider cell (where the site was the same) by 0.03 eV (1.7%), and more held layers by 0.04 eV (2.7%), where the percentages are of those energies' mean size.", "method": "Plane-wave PAW DFT in our DFT code. rev-vdW-DF2 made the structures and vibrations, from starts that learned potentials proposed, and r²SCAN+rVV10, optB88-vdW and RPBE are single points on those structures. optB88-vdW is close kin to rev-vdW-DF2, so their agreement shows little, and RPBE has no dispersion, so it binds large fragments too weakly. A star marks what is adsorbed. Each fragment is alone in its cell on a clean face, where a film that grows is crowded and rough. Energies are electronic, with no zero-point energy unless they say so. The slab is Pt76, with its lowest 38 atoms held, in a cell of 1.29 nm² by 25 Å, with a dipole correction. Its k-mesh is 2×2 shifted for structures and 3×3 shifted for energies, which are extrapolated from a Gaussian smearing of 0.2 eV. Each energy had a search for lower electronic states. rev-vdW-DF2's also tested for a magnet, and the other methods have spin only where it found one. Wavenumbers are with the slab held still, so by the reduced mass the stretch of a bond to one of its atoms is too low, by up to about half where that atom is much the lighter. Reactants and products are each at their lowest found, and apart, from runs that aren't among those timed here. Atoms count as bonded within 1.22 times the sum of their covalent radii plus 0.1 Å, and hollows of different stacking aren't told apart.", "search": "The learned potential PET-MAD began 18 scans and 40 guesses with the bonds half made, and refined the lowest, which it also tried at 24 other places. Another learned potential climbed from 32 copies of the lowest tops. DFT tried 3 of the lowest paths, and a lower one may exist. Moves between sites and conformers are taken to be faster than the step. One calculator jumped between all these structures, which is the likely cause of any warning on its trajectory's energy.", "known_errors": ["Against 15 barriers of small molecules on Ru, Rh, Ir and NiAl, derived from measurements (three are those of functionals that match molecular beams, one of them RPBE), the mean absolute error was 0.41 eV (46% of the mean size) in rev-vdW-DF2, 0.50 (55%) in r²SCAN+rVV10, 0.35 (39%) in optB88-vdW and 0.16 (18%) in RPBE. On average rev-vdW-DF2 put the 7 from the gas 0.56 eV (77%) too low, the 5 splittings on the surface 0.29 eV (31%) too low and the 3 recombinations 0.28 eV (22%) too high. In rev-vdW-DF2, 29 differences between them of over 0.2 eV (0.87 on average) were 58% off, and 86% had the right sign. So rev-vdW-DF2 missed our pass mark (0.2 eV and 25%, with differences under 50% off and 85% right in sign). RPBE met it. Trends between faces are barely tested. No measured case had a halogen, a precursor or a large ligand, or was on Mo or a silicide.", "A random 162 steps were searched again on PET-MAD alone, about three times as hard and from another seed. In rev-vdW-DF2 its top was over 0.1 eV lower (about 14% of a typical barrier) in 24, and that much higher in 11. Only 10 of the lower ones were converged saddles that lead to the products, and those were at most 0.5 eV lower.", "As a test of the program alone, VASP made r²SCAN+rVV10 single points on the same structures for 1099 steps of smaller fragments without spin. Its barriers differed from our DFT code's by a mean 0.004 eV (0.6% of their mean size), and by at most 0.03."], "outcome": "The top is a saddle that was converged on DFT's forces, with a negative curvature along its mode. DFT relaxations from its two sides gave the structures before and after it. Those could stop at 0.05 eV/Å, so either may be a shelf and no true minimum.", "top_above_the_reactants_eV": {"rev-vdW-DF2": 1.27, "r²SCAN+rVV10": 1.25, "optB88-vdW": 1.37, "RPBE": 1.41, "range": "0.16 eV, 12% of their mean size (0.12 eV without RPBE)"}, "reaction_energy_eV": {"rev-vdW-DF2": 0.64, "r²SCAN+rVV10": 0.56, "optB88-vdW": 0.76, "RPBE": 0.79, "range": "0.23 eV, 33% of their mean size (0.20 eV without RPBE)", "signs": "agree"}, "rates": {"about": "By transition-state theory, at kT/h over the highest in free energy of the top and the two sides, with no tunnelling, diffusion or count of equivalent paths. Where two fragments meet, a constant is per site, and is to be multiplied by both coverages. The adsorbate's atoms vibrate harmonically on a rigid slab, with imaginary modes and those under 50 cm⁻¹ raised to that, which understates the entropy of what is loosely bound.", "°C": [200, 300, 400], "forward": {"rev-vdW-DF2_zero_point_change_to_the_top_eV": -0.16, "rev-vdW-DF2_prefactor_over_the_top_at_300_°C_per_s": "5.5e+12", "log10_rate_constant_per_s": {"rev-vdW-DF2": [0.7, 2.9, 4.4], "r²SCAN+rVV10": [1.0, 3.1, 4.6], "optB88-vdW": [-0.3, 2.1, 3.7], "RPBE": [-0.7, 1.7, 3.4], "range": [1.7, 1.4, 1.2], "range_without_RPBE": [1.3, 1.0, 0.9]}}, "backward": {"rev-vdW-DF2_zero_point_change_to_the_top_eV": 0.02, "rev-vdW-DF2_prefactor_over_the_top_at_300_°C_per_s": "1.1e+13", "log10_rate_constant_per_s": {"rev-vdW-DF2": [6.1, 7.3, 8.2], "r²SCAN+rVV10": [5.4, 6.8, 7.7], "optB88-vdW": [6.3, 7.5, 8.4], "RPBE": [6.2, 7.4, 8.3], "range": [0.9, 0.7, 0.7], "range_without_RPBE": [0.9, 0.7, 0.7]}}}, "in_rev-vdW-DF2": {"apart": {"CH3C(CH2)2NH2*": "C to 1 Pt (×2); N to 1 Pt", "CH3C(CH)(CH2)NH2*": "C to 2 Pt; C to 1 Pt; N to 1 Pt", "H*": "H to 3 Pt"}, "along_the_path": {"before": {"eV_against_the_top_on_the_structures_mesh": -1.27, "parting_C1–H3_Å": 1.1, "bonded": "C to 1 Pt (×2); N to 1 Pt"}, "top": {"eV_against_the_top_on_the_structures_mesh": 0.0, "parting_C1–H3_Å": 1.62, "bonded": "C to 2 Pt; H to 1 Pt; C to 1 Pt; N to 1 Pt"}, "after": {"eV_against_the_top_on_the_structures_mesh": -0.57, "parting_C1–H3_Å": 3.23, "bonded": "C to 2 Pt; H to 2 Pt; C to 1 Pt; N to 1 Pt"}}, "at_the_top": {"bonds_to_the_slab_Å": {"C1–Pt(s)": [2.02, 2.3], "H3–Pt(s)": [1.63], "C5–Pt(s)": [2.09], "N12–Pt(s)": [2.09]}, "own_bonds_Å": {"C1–C4": 1.55, "C4–C5": 1.55, "C4–C8": 1.53, "C4–N12": 1.49}, "bader_charge_e": 0.14, "bader_charges_e": {"C1": -0.15, "C4": 0.34, "C5": -0.07, "C8": 0.01, "N12": -0.92}, "work_function_eV": {"clean": 5.95, "with_it": 4.64}, "d_band_centre_of_the_bonded_atoms_when_clean_eV": -2.18, "largest_move_of_a_slab_atom_Å": 0.26, "wavenumbers_cm-1": "832i 131 140 170 233 250 261 341 401 459 539 548 604 637 703 747 766 875 910 969 1001 1023 1038 1065 1119 1180 1213 1244 1355 1389 1433 1440 1560 1913 2916 2935 2986 3001 3006 3022 3295 3372", "structure_Å": "C1 0.00 0.00 1.72; H2 -0.89 -0.18 2.35; H3 -0.27 1.59 1.87; C4 1.31 -0.23 2.51; C5 1.96 -1.61 2.21; H6 2.91 -1.69 2.77; H7 1.28 -2.41 2.55; C8 1.06 -0.09 4.02; H9 2.00 -0.21 4.59; H10 0.62 0.89 4.25; H11 0.36 -0.87 4.35; N12 2.30 0.80 2.07; H13 3.23 0.60 2.45; H14 2.02 1.75 2.36; Pt(s) -0.12 -1.06 0.01; Pt(s) -0.33 1.73 0.25; Pt(s) 2.48 -2.04 0.23; Pt(s) 2.39 0.77 -0.02"}}, "run_times": ["a search for a fragment's poses with the learned potential PET-MAD (90 atoms): 500 s on 16 vCPUs (Intel Xeon).", "a search for a step's saddles with the learned potential PET-MAD (90 atoms): 516 s on 16 vCPUs (AMD EPYC).", "rev-vdW-DF2 search for a saddle and its ends in our DFT code, with the learned potential PET-MAD choosing the steps (90 atoms): 1,143 s on 16 vCPUs (AMD EPYC).", "rev-vdW-DF2 relaxation of a slab in our DFT code (76 atoms): 85 s on 16 vCPUs (Intel Xeon).", "rev-vdW-DF2 single point on a slab in our DFT code, with a search for lower electronic states, 3 runs (76 to 90 atoms): 26 to 1,555 s each on 16 vCPUs (AMD EPYC, Intel Xeon).", "r²SCAN+rVV10 single point on a slab in our DFT code, with a search for lower electronic states, 2 runs (76 to 90 atoms): 201 to 542 s each on 16 vCPUs (AMD EPYC, Intel Xeon).", "optB88-vdW single point on a slab in our DFT code, with a search for lower electronic states, 2 runs (76 to 90 atoms): 100 to 106 s each on 16 vCPUs (AMD EPYC).", "RPBE single point on a slab in our DFT code, with a search for lower electronic states, 2 runs (76 to 90 atoms): 70 to 88 s each on 16 vCPUs (AMD EPYC, Intel Xeon).", "searches for saddles and their ends with a learned potential, and not DFT (90 atoms): 6 s on one shared H100.", "rev-vdW-DF2 force constants of an adsorbate by finite differences in our DFT code, 3 runs (90 atoms): 662 to 1,264 s each on 16 vCPUs (AMD EPYC, Intel Xeon)."]}